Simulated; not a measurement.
{"formula": "Y6ZnIn", "space_group": "I4/mmm", "property": "relaxed structure and formation energy", "method": {"name": "r²SCAN", "program": "dft", "known_error": "On alloys and other crystals with few anions or none in our tests, it missed measured formation enthalpies by 0.05 eV per atom and volumes by 1.5% on average. Its competing phases and elements may have used any of our builds. Put on one zero, their energies agreed within 0.13 meV per atom in nine of ten, but about one magnetic run in fifty ended in another state."}, "notes": ["A learned potential took the relaxation's first steps, and DFT finished it. No distortion of lower symmetry was looked for, except any that an order of spins or orbitals brings, so the crystal may be unstable against one.", "The hull is built from a list of measured and predicted phases of these elements, in the same method. Most of those were relaxed by a learned potential and then loosely by DFT, which in a few left the potential's cell as it was.", "In our tests the cohesive energies of 22 transition metals missed by 0.4 eV per atom on average, and a compound carries its elements' errors in proportion.", "The states at the Fermi level are averaged over about 0.1 eV.", "A label such as Y1 counts that element's sites, in the structure's order.", "The formation energy is relative to hcp Y (ferromagnetic in r²SCAN, unlike the real metal; the moments lower that metal by about 40 meV per Y atom), hcp Zn and tetragonal In.", "Our list of phases has no other structure of this formula, so none was compared."], "caution": "Some of these results are doubtful; see the notes after them.", "values": {"formation_energy_eV_per_atom": -0.235, "energy_above_hull_meV_per_atom": 54, "cohesive_energy_eV_per_atom": 3.81, "band_gap_eV": 0.0, "states_at_fermi_level_per_eV_per_atom": 0.51, "unenhanced_sommerfeld_coefficient_mJ_per_K2_per_mol_of_atoms": 1.2, "density_g_per_cm3": 5.1, "volume_Å3_per_atom": 29.05, "magnetic_order": "antiferromagnetic", "kind_of_order_is_decided_in_this_method": true, "net_moment_μB_per_formula_unit": 0.0, "dimensions_of_bonding": 3, "is_polar": false, "nearest_neighbours_Å": {"Y–In": 3.2, "Y–Zn": 3.2, "Y–Y": 3.52}, "neighbours": {"Y1": "12 Y (4 at 3.52, 4 at 3.55 and 4 at 3.76 Å)", "Y2": "2 Zn at 3.20 Å, 2 In at 3.20 Å and 9 Y at 3.52 to 3.76 Å", "Zn": "8 Y at 3.20 Å [cube]", "In": "8 Y at 3.20 Å [cube]"}, "shortest_distances_of_other_pairs_Å": {"Zn–In": 3.76}, "lowest_mixture_of_other_formulas": [{"formula": "Y8ZnIn3", "space_group": "P6_3mc", "share_of_atoms": 0.5, "formation_energy_eV_per_atom": -0.441, "structure_is_by_analogy": true}, {"formula": "Y2Zn", "space_group": "Pnma", "share_of_atoms": 0.25, "formation_energy_eV_per_atom": -0.273, "structure_is_from": "OQMD"}, {"formula": "Y", "share_of_atoms": 0.25}], "energy_above_that_mixture_meV_per_atom": 54}, "structure": {"cell": {"a": 5.311, "c": 16.48}, "sites": [["Y", "4e", 0, 0, 0.2514], ["Y", "8g", 0, 0.5, 0.1083], ["Zn", "2a", 0, 0, 0], ["In", "2b", 0, 0, 0.5]], "relaxed_in": "r²SCAN", "before_relaxation": {"source": "a calculated one from the Alexandria database", "space_group": "I4/mmm", "cell": {"a": 5.084, "c": 18.011}, "sites": [["Y", "4e", 0, 0, 0.2498], ["Y", "8g", 0, 0.5, 0.1082], ["Zn", "2a", 0, 0, 0], ["In", "2b", 0, 0, 0.5]]}}, "notes_on_the_results": {"notes": ["DFT often gives a metal weak moments that the real one lacks, so this one's may not be real."]}, "run_times": {"relaxation_and_ground_state": ["The learned potential PET-MAD, first guess at the structure, which DFT may not use (8 atoms): 14 s on 4 vCPUs (AMD EPYC).", "r²SCAN single point, 33 runs (8 atoms): from 7 s (243 k-points, light settings) to 98 s (243 k-points, spin-polarised, light settings) on 4 vCPUs (AMD EPYC), summing to 21 min.", "r²SCAN single point, 12 runs (16 atoms, spin-polarised): from 11 s to 36 s (both of those: 128 k-points, light settings) on 16 vCPUs (AMD EPYC), summing to 4.2 min.", "r²SCAN relaxation, 4 runs (spin-polarised): from 19 s (8 atoms, 200 k-points, 5 steps) to 26 s (8 atoms, 243 k-points, 5 steps) on 16 vCPUs (AMD EPYC), summing to 94 s.", "r²SCAN single point with band energies (16 atoms, 196 k-points, bands at 78 k-points, spin-polarised): 41 s on 16 vCPUs (AMD EPYC).", "Together these used 3.1 vCPU-hours."]}}